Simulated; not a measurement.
{"formula": "FeP4", "space_group": "C222_1", "property": "large polarons", "method": {"name": "r²SCAN, by Fröhlich's model and Feynman's solution of it, from the band masses, the Born charges and the vibrations at Γ", "program": "dft", "known_error": "In our tests on six simple semiconductors and halides, the electrons' coupling lay within 20% of the value that follows from measurements in five (listed by Devreese, arXiv:cond-mat/0004497) and was half of it in CuCl (whose measured phonon we took from memory), and holes, edges of d or f bands and compounds of Pb, Bi or Po weren't tested."}, "notes": ["Masses are in electron masses, at the polar phonons' energy from each band edge, and α is the Fröhlich coupling. The model leaves out short-range forces, which can trap a carrier whatever its α.", "Here k is in the reciprocal vectors of the cell that is given.", "The remaining notes are on the crystal's structure and ground state.", "A real form can lie above another if it is made at high pressure or temperature. DFT can also misrank two forms, as r²SCAN puts rutile above anatase, and hcp Co above bcc.", "r²SCAN puts the magnetic metals Cr, Fe and Co too low in energy beside many of their compounds, so one that has been made can seem unstable, most of all where that element is among its competing phases.", "The gap in r²SCAN is typically 20 to 30% too narrow, by our tests."], "caution": "Some of these results are doubtful; see the notes after them.", "structure": {"cell": {"a": 4.989, "b": 10.205, "c": 5.53}, "sites": [["Fe", "4b", 0, 0.1736, 0.25], ["P", "8c", 0.1802, 0.1823, 0.6339], ["P", "8c", 0.2116, 0.4812, 0.6976]], "relaxed_in": "r²SCAN", "starting_structure": "a measured one from the Crystallography Open Database"}, "values": {"electron_frohlich_coupling": 0.188, "electron_polaron_binding_meV": 9.3, "electron_polaron_mass_m_e": 0.66, "hole_frohlich_coupling": null, "hole_polaron_binding_meV": null, "hole_polaron_mass_m_e": null, "mean_longitudinal_polar_phonon_meV": 49}, "ground_state": {"method": "r²SCAN", "program": "dft", "energy_above_hull_meV_per_atom": 27, "magnetic_order": "none"}, "notes_on_the_results": {"notes": ["ε∞ is 17.25 and ε₀ is 22.7, and 1/ε∞ − 1/ε₀, as a mean over directions, is 0.0138. The longitudinal polar modes that screen most lie between 38 and 56 meV.", "Electrons, at a point near k = (0, 1, 0.4): the conductivity mass is 0.64, and α uses ⟨√m⟩² = 0.67. Summed over the polar modes, α is 0.19, and with a mean phonon of 49 meV the length √(ħ/2mω) is 10.7 Å. The polaron is bound by 9.3 meV, and its mass is 0.66. Another valley at a point near k = (0.01, 0, 0.29), 0.09 eV further from the gap, is left out.", "Holes, at a point near k = (0.41, 0, 0): the conductivity mass is 0.91, and α uses ⟨√m⟩² = 0.94. Summed over the polar modes, α is 0.23, and with a mean phonon of 49 meV the length √(ħ/2mω) is 9.1 Å. The polaron is bound by 11.2 meV, and its mass is 0.94. None of these numbers for the holes counts as a value, since in r²SCAN another valley at the zone-boundary point k = (0, 1, 0), or a flat stretch of the band, lies within 0.05 eV of their edge, and the model leaves that out.", "With so narrow a calculated gap, ε∞ and a light band's mass can be far off, and the polarons' values with them.", "The remaining notes are on the crystal's structure and ground state.", "The crystal lies 27 meV per atom above another structure of this formula, a measured one (COD 1539808) in space group C2/c."]}, "run_times": {"this_property": ["r²SCAN DFPT Γ-point phonons, permittivity and Born charges with their ground state (10 atoms, 160 k-points, further k-points of its own for the field's response): 45 s on 16 vCPUs (AMD EPYC).", "r²SCAN single point with band energies, 8 runs (10 atoms, 72 k-points): from 5 s (bands at 1 k-point) to 21 s (bands at 99 k-points) on 4 vCPUs (AMD EPYC), summing to 82 s.", "Together these used 17 vCPU-minutes."]}}